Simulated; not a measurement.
{"formula": "YbCoIn5", "space_group": "P4/mmm", "property": "Bader charges", "method": {"name": "r²SCAN, with Bader's analysis of the density", "program": "our DFT code", "known_error": "In our tests on over 100 crystals, our DFT code's and VASP's mean charges of an element differed by 0.01 e in the median, and by about 0.3 e at most, in perchlorates, where our DFT code's match a calculation with all the electrons."}, "notes": ["Sites are numbered by element in the order of the structure's list, and are given only where an element's atoms differ by 0.05 e or more.", "A Bader charge is not an oxidation state: in a salt it's usually smaller, and in an alloy it also counts how the atoms share the space.", "Our own script averages the atoms' charges, and gives any maximum of the density on a bond between two like atoms of a non-metal or metalloid to those atoms.", "Electrons between the atoms, as in an electride, count as an atom's unless the density has a maximum there.", "The values leave out spin–orbit coupling.", "The remaining notes are on the crystal's structure and ground state.", "r²SCAN binds trivalent Yb too weakly, by about 0.6 eV for each Yb atom beyond its usual error, and divalent YbCl₂ by 0.4, in our tests against measurement. It also puts Yb's filled 4f levels too high, which narrows the gap of a compound of divalent Yb or closes it."], "caution": "The crystal's structure or ground state is in some doubt; see the notes after the results.", "values": {"mean_charges_e": {"Yb": 1.25, "Co": -0.44, "In": -0.16}, "charges_of_unlike_sites_e": {"In1": -0.48, "In2": -0.08}, "mean_basin_volumes_Å3": {"Yb": 16.7, "Co": 15.9, "In": 24.3}}, "structure": {"cell": {"a": 4.561, "c": 7.413}, "sites": [["Yb", "1a", 0, 0, 0], ["Co", "1b", 0, 0, 0.5], ["In", "1c", 0.5, 0.5, 0], ["In", "4i", 0, 0.5, 0.3044]], "relaxed_in": "r²SCAN", "starting_structure": "a measured one from the Crystallography Open Database"}, "ground_state": {"method": "r²SCAN", "program": "our DFT code", "energy_above_hull_meV_per_atom": 0, "magnetic_order": "antiferromagnetic"}, "notes_on_the_results": {"notes": ["The remaining notes are on the crystal's structure and ground state.", "Only some starts reach its moments, and DFT often gives such a metal moments that the real one lacks, so this one's may not be real.", "Spin–orbit coupling takes the ground state's density of states at the Fermi level from 0.35 to 0.50 per eV per atom."]}, "run_times": {"this_property": ["Our DFT code, r²SCAN single point with Bader charges (14 atoms, 288 k-points, spin-polarised): 34 s on 16 vCPUs (AMD EPYC)."]}}